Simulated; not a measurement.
{"formula": "ZnRe2O8", "space_group": "P-3m1", "property": "spin–orbit splittings at the band edges", "method": {"name": "r²SCAN with spin–orbit coupling", "program": "dft", "known_error": "In our tests on 11 semiconductors with no atom heavier than tellurium, r²SCAN's split-off energies were typically 5% under the measured ones (in Carrier and Wei, arXiv:cond-mat/0403409), while its gaps are usually too narrow, and its spin splittings have had only one test against measurement (Sakano et al., arXiv:1205.3005)."}, "notes": ["The bands, and so the gap, were made self-consistent with spin–orbit coupling, with no atom moved.", "The crystal has an inversion, which with time reversal keeps every level twofold, so no band's spins are split.", "The remaining notes are on the crystal's structure and ground state.", "The gap in r²SCAN+rVV10 is typically 20 to 30% too narrow, by our tests."], "structure": {"cell": {"a": 5.714, "c": 6.002}, "sites": [["Zn", "1a", 0, 0, 0], ["Re", "2d", "1/3", "2/3", 0.2905], ["O", "2d", "1/3", "2/3", 0.5757], ["O", "6i", 0.1682, 0.8318, 0.1962]], "relaxed_in": "r²SCAN+rVV10", "starting_structure": "a calculated one from the Materials Project"}, "values": {"r²SCAN_gap_without_the_coupling_eV": 4.46, "r²SCAN_gap_with_the_coupling_eV": 4.41, "valence_top_at": "Γ", "conduction_bottom_at": "L", "valence_spin_splitting_meV": 0, "valence_spin_splitting_coefficient_α_eV_Å": 0, "conduction_spin_splitting_meV": 0, "conduction_spin_splitting_coefficient_α_eV_Å": 0}, "ground_state": {"method": "r²SCAN+rVV10", "program": "dft", "energy_above_hull_meV_per_atom": 0, "magnetic_order": "none"}, "notes_on_the_results": {"notes": ["Without the coupling, neither edge is a threefold level that lies clear of the other bands, so no split-off energy is given.", "The remaining notes are on the crystal's structure and ground state.", "The crystal's relaxation began in space group P-3 with 11 atoms in the primitive cell, and ended within 0.03 Å of the higher symmetry of space group P-3m1."]}, "run_times": {"this_property": ["r²SCAN single point, 2 runs (11 atoms): 5 s (4×4×4 k-mesh) and 6 s (288 k-points) on 4 vCPUs (AMD EPYC).", "r²SCAN single point with band energies, 3 runs (11 atoms, 4×4×4 k-mesh): from 7 s (bands at 15 k-points) to 10 s (bands at 41 k-points) on 4 vCPUs (AMD EPYC), summing to 26 s.", "r²SCAN+SOC single point with band energies (11 atoms, 4×4×4 k-mesh, with a search for the band edges over many further k-points): 8 s on 16 vCPUs (AMD EPYC).", "Together these used 4.6 vCPU-minutes."]}}